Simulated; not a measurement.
{"formula": "HfO2", "space_group": "P2_1/c", "property": "point defect", "of": {"defect": "Se on O's site", "site": ["O", "4e", 0.4302, 0.1667, 0.6556]}, "method": {"name": "HSE06 supercell at one k-point, with the atoms relaxed from where r²SCAN left them after a search in PBEsol, and corrected for its size, with r²SCAN's changes of energy in a larger supercell of 144 atoms", "program": "VASP 6.6.1, with our DFT code for the band gap and the permittivities, and pydefect 0.10.1 for the correction", "known_error": "This sort of defect wasn't checked systematically, but donors' levels deeper than 0.1 eV were 0.3 eV from measured ones on average, and anion vacancies' 0.5 eV; those tests had no larger supercell and no relaxation in the hybrid. This method failed a later check on impurities of many sorts, though it would have passed without the cases in Ge. It missed 11 of 52 measured levels, and we allowed at most a fifth. With each missed one put at a band edge, it was off by 17% of the gap on average, and a guess of mid-gap by 24%. That leaves out 54 more, which it hadn't settled or hadn't been run for. Of the 33 in hosts other than Ge it missed 2, and was off by 9%, against that guess's 24%."}, "notes": ["No charge more positive than +4 was calculated, though it may reach one, so a level may be missing. An electron that might trap itself beside it wasn't sought. Only the nearest neighbours are listed, so longer bonds may be left out. An element's sites are numbered in the order in which the structure lists them.", "The remaining notes are on the crystal's structure and ground state.", "The gap in r²SCAN is typically 20 to 30% too narrow, by our tests."], "caution": "Some of these results are doubtful; see the notes after them.", "values": {"host_band_gap_eV": 5.72, "stable_charges": [4, 2, 0, -2], "further_charges_may_be_stable": true, "transition_levels": [{"charges": "+4/+2", "above_valence_band_eV": 1.57, "below_conduction_band_eV": 4.15}, {"charges": "+2/0", "above_valence_band_eV": 2.28, "below_conduction_band_eV": 3.43}, {"charges": "0/-2", "above_valence_band_eV": 5.61, "below_conduction_band_eV": 0.11}]}, "structure": {"cell": {"a": 5.115, "b": 5.181, "c": 5.296, "beta": 99.48}, "sites": [["Hf", "4e", 0.2238, 0.0419, 0.2918], ["O", "4e", 0.0519, 0.7424, 0.5216], ["O", "4e", 0.4302, 0.1667, 0.6556]], "relaxed_in": "r²SCAN", "starting_structure": "a measured one from the Crystallography Open Database"}, "ground_state": {"method": "r²SCAN", "program": "our DFT code", "energy_above_hull_meV_per_atom": 0, "magnetic_order": "none"}, "notes_on_the_results": {"notes": ["Charges from +4 to −2 were calculated, in a supercell of 72 atoms whose images lie 9.5 Å apart. There, at one mean-value k-point, away from Γ, VASP relaxed 96 defect structures with PBEsol, and then, with r²SCAN, the best at each charge that the defect held. A relaxation stops, often at its first step in the second functional, once it is predicted to gain under 4 meV more in the first or 8 meV in the second, and that gain is counted. One that runs out of steps may have up to 50 meV left. The size correction (after Kumagai and Oba) uses a static permittivity of 15 to 20 by axis. Each of two sites of O had its own search through the charges. The numbers here are for the site O2, on which the defect costs least in r²SCAN, to within 0.1 eV, in mid-gap.", "VASP then relaxed the perfect cell and seven of the defect's structures in HSE06, on the same lattice. The perfect cell's atoms moved by up to 0.01 Å, which gained 0.02 eV, and the defect's structures were given the same moves beforehand. The valence-band top is the perfect cell's highest level, moved by r²SCAN's step from its k-point to the true top. The gap of 5.72 eV is HSE06's by our DFT code on r²SCAN's structure, plus the 0.03 eV by which relaxing widened it at the cell's k-point. These values leave out spin–orbit coupling, which hardly changes the ground state's gap.", "With r²SCAN, VASP also relaxed the states that are stable or nearly so in a larger supercell, of 144 atoms whose images lie 12.4 Å apart, and corrected them likewise. That changed their energies by +0.11 eV at +4, +0.04 eV at +3, +0.03 eV at +2, +0.03 eV at +1, −0.02 eV at 0, +0.07 eV at −1 and +0.07 eV at −2. HSE06 wasn't run in that cell, and its energies at those charges are given the same changes.", "As the Fermi level rises through the gap, the defect's charge goes from +4 to +2, then 0, then −2. (+4/+2) lies 1.57 eV above the valence-band top and 4.15 eV below the conduction-band bottom. It takes more than one electron at once (negative U), and there the charge +3 lies 0.32 eV higher. (+2/0) lies 2.28 eV above the valence-band top and 3.43 eV below the conduction-band bottom. It takes more than one electron at once (negative U), and there the charge +1 lies 0.32 eV higher. (0/−2) lies 5.61 eV above the valence-band top and 0.11 eV below the conduction-band bottom. It takes more than one electron at once (negative U), and there the charge −1 lies 0.14 eV higher.", "Counting from the valence-band top, the study from r²SCAN's energies, in HSE06's gap of 5.69 eV on r²SCAN's structure, has (+4/+2) at 1.46 eV; (+2/0) at 2.17 eV; (0/−2) at 5.50 eV.", "At a charge of 0, it has 4 Hf at 2.45 to 2.92 Å and 7 O at 2.67 to 2.92 Å, where O had 3 Hf at 2.04 to 2.13 Å and 5 O at 2.53 to 2.95 Å, and lies 0.8 Å off the site. At a charge of −2, it has 4 Hf at 2.44 to 2.71 Å and 5 O at 2.58 to 2.93 Å, where O had 3 Hf at 2.04 to 2.13 Å and 3 O at 2.78 to 2.94 Å, and lies 1.2 Å off the site. At a charge of +2, it has 2 O at 1.97 to 2.17 Å, where O had 3 Hf at 2.04 to 2.13 Å (of which 3 Hf are now 2.51 to 2.93 Å away), and lies 1.4 Å off the site. At a charge of +4, it has 3 O at 1.78 to 2.01 Å, where O had 3 Hf at 2.04 to 2.13 Å (of which 3 Hf are now 2.58 to 3.30 Å away), and lies 1.8 Å off the site.", "The defect's own relaxation in HSE06 gained 0.02 eV at +4, 0.03 eV at +3, 0.03 eV at +2, 0.02 eV at +1, 0.01 eV at 0, 0.02 eV at −1 and 0.02 eV at −2.", "The following capture's numbers are only for information, and aren't settled, since one of its two states isn't counted as stable. At a charge of +2 the defect can capture an electron from the conduction-band bottom, which frees 3.11 eV. The atoms then rearrange, by 21.9 amu^½ Å in mass-weighted distance, and give 2.30 eV to phonons, so the emission peaks at 0.81 eV. Of that relaxation, 0.33 eV is the correction for the cell's size, mostly for the ions' polarisation beyond it. The motion and its forces are only those within the cell. An atom moves by 1.5 Å or more, so that distance is too long if a like site lies nearer. By the forces that set off that motion, the phonons' mean energy is 50 meV, and so the Huang–Rhys factor is 46. That makes the band 0.80 eV wide at half its height in the cold, and 0.93 eV at 300 K. The two states' parabolas cross 0.07 eV up, which is the classical barrier to capture without light. Any error in HSE06's gap passes into these energies. This capture is at the level (+2/+1), 2.60 eV above the valence-band top and 3.11 eV below the conduction-band bottom. That isn't among the levels above, since the state at a charge of +1 misses being stable by 0.32 eV where it comes nearest. In that state, with one unpaired electron and 69% of the atoms' spin on one Se and one O, it has 7 O at 2.44 to 2.94 Å and 4 Hf at 2.49 to 2.93 Å, where O had 3 Hf at 2.04 to 2.13 Å and 3 O at 2.53 to 2.95 Å, and lies 1.1 Å off the site.", "That near the conduction-band bottom, and at so high a charge, (0/−2) may not lie in the gap at all, given the error of the correction for the cell's size.", "The levels on the other site are only for information, and are from r²SCAN's energies in the first supercell, counted from HSE06's valence-band top. On O1 it costs 0.61 eV more in mid-gap, and has (+4/0) at 2.01 eV; (0/−1) at 5.23 eV; (−1/−2) at 5.48 eV, though not all of that is settled.", "HSE06 often makes so wide a gap too narrow, by a few tenths of an eV or, in the widest, by over 2 eV, so levels may lie further from one edge or both than is given, and one just inside the true gap may be missed.", "The functionals r²SCAN, HSE06 and DD-RSH-CAM agree that this defect can turn positive (a donor level) or negative (an acceptor level), and that it is stable at a charge of +4, +2, 0 and −2. A level counts here however deep it is, and needn't dope the crystal. Further charges may be stable in each. Of the levels that can be compared, (+4/+2) differs most: r²SCAN, HSE06 and DD-RSH-CAM put it 26%, 27% and 34% of the way up their gaps, and differ by 8% of the gap. These results aren't independent: each hybrid starts from r²SCAN's structures and spins and tries no other charge, and r²SCAN takes HSE06's band edges."]}, "run_times": {"this_property": ["Our DFT code, r²SCAN single point (12 atoms, 72 k-points): 15 s on 4 vCPUs (Intel Xeon).", "Our DFT code, HSE06 single point with band energies (12 atoms, 40 k-points, bands at 5 k-points): 63 s on 16 vCPUs (Intel Xeon).", "Our DFT code, r²SCAN single point with band energies (12 atoms, 126 k-points, bands at 4 k-points): 15 s on 4 vCPUs (Intel Xeon).", "Our DFT code, r²SCAN DFPT Γ-point phonons, permittivity and Born charges with their ground state (12 atoms, 72 k-points, further k-points of its own for the field's response): 29 s on 16 vCPUs (Intel Xeon).", "pydefect, finite-size charge corrections, 115 runs: 1 to 3 s each on 4 vCPUs (AMD EPYC), summing to 4.2 min.", "Its runs, timed or not, include those on the perfect crystal, and the semilocal search for the defect's structures."]}}